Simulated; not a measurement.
{"formula": "TiSnO4", "space_group": "I4_1md", "property": "point defect", "of": {"defect": "Cr on Sn's site"}, "method": {"name": "r²SCAN supercell at one k-point, searched from several starting structures in PBEsol, corrected for its size, and set against HSE06's band edges", "program": "VASP 6.6.1, with our DFT code for the band edges and the permittivity, and pydefect 0.10.1 for the correction", "known_error": "Twenty-nine levels of Ti to Cu, nearly all in tetrahedral semiconductors, were 0.2 eV from measured ones on average, but both in gaps of over 3.5 eV were 0.8 too high; formation energies were 0.5 eV off for Schottky and Frenkel pairs, nearly all in halides, and a like calculation of neutral oxygen vacancies was 0.8 eV off."}, "notes": ["Charges from +2 to −2 were calculated, in a supercell of 96 atoms whose images lie 11.2 Å apart. There, at one mean-value k-point, away from Γ, VASP relaxed 32 defect structures with PBEsol, and then, with r²SCAN, the best at each charge that the defect held. A relaxation stops, often at its first step in the second functional, once it is predicted to gain under 4 meV more in the first or 8 meV in the second, and that gain is counted. One that runs out of steps may have up to 50 meV left. The size correction (after Kumagai and Oba) uses a static permittivity of 26 to 137 by axis.", "Only the nearest neighbours are listed, so longer bonds may be left out. In such a compound of Ti, HSE06's gap may be too wide as well as too narrow, and the levels' depths err with it. The edges' error also passes into the formation energies of charged states, and of those with a shallow or localised carrier.", "The remaining notes are on the crystal's structure and ground state.", "The gap in r²SCAN is typically 20 to 30% too narrow, by our tests."], "caution": "Some of these results are doubtful; see the notes after them.", "values": {"host_band_gap_eV": 3.44, "stable_charges": [2, 1, 0, -1], "transition_levels": [{"charges": "+2/+1", "above_valence_band_eV": 0.9, "below_conduction_band_eV": 2.54}, {"charges": "+1/0", "above_valence_band_eV": 1.17, "below_conduction_band_eV": 2.27}, {"charges": "0/-1", "above_valence_band_eV": 1.65, "below_conduction_band_eV": 1.78}], "formation_energy_with_fermi_level_at_valence_band_top_eV": {"+2": -1.74, "+1": -0.84, "0": 0.32, "-1": 1.98}, "formation_energy_with_fermi_level_in_mid_gap_eV": 0.26, "growth_for_these_energies": {"favours_the_defect": "most", "chemical_potentials_from_elements_at_0_K_eV": {"Cr": -4.44, "Sn": -3.41}, "in_equilibrium_with": ["the phases into which the crystal would decompose, in its place", "O₂ gas at 1000 K and 1 bar", "solid SnO₂ from the Materials Project", "solid Cr₂O₃ from the Materials Project"]}, "unpaired_electrons": {"+2": 0, "+1": 1, "0": 2, "-1": 3}, "capture_of_a_carrier": {"charge_before": 0, "captures": "electron", "zero_phonon_line_eV": 1.78, "relaxation_energy_eV": 0.83, "mean_phonon_energy_meV": 76, "huang_rhys_factor": 11.0, "classical_barrier_to_nonradiative_capture_eV": 0.27, "emission_peak_if_radiative_eV": 0.95, "emission_width_at_300_K_eV": 0.62}}, "structure": {"cell": {"a": 6.618, "c": 6.177}, "sites": [["Ti", "4a", 0, 0, 0], ["Sn", "4a", 0, 0, 0.4978], ["O", "8b", 0, 0.1932, 0.7589], ["O", "8b", 0, 0.1965, 0.2363]], "relaxed_in": "r²SCAN", "starting_structure": "a calculated one from the Alexandria database"}, "ground_state": {"method": "r²SCAN", "program": "our DFT code", "energy_above_hull_meV_per_atom": 49, "magnetic_order": "none"}, "notes_on_the_results": {"notes": ["Aligned by the mean electrostatic potential, HSE06's valence-band top lies 0.75 eV below r²SCAN's, and its conduction-band bottom 0.50 eV above r²SCAN's, whose gap is 2.18 eV with the supercell's settings. These values leave out spin–orbit coupling, which hardly changes the ground state's gap. Unless it is said below, a deep level stays put while those edges move, so its depth changes by that edge's shift.", "At a charge of +2, it has 6 O at 1.65 to 2.07 Å, where Sn had 6 O at 2.03 to 2.07 Å. At a charge of +1, with one unpaired electron and 79% of the atoms' spin on one Cr, it has 6 O at 1.72 to 2.04 Å, where Sn had 6 O at 2.03 to 2.07 Å. At a charge of 0, with two unpaired electrons and 89% of the atoms' spin on one Cr, it has 6 O at 1.84 to 1.98 Å, where Sn had 6 O at 2.03 to 2.07 Å. At a charge of −1, with three unpaired electrons and 94% of the atoms' spin on one Cr, it has 6 O at 1.97 to 2.02 Å, where Sn had 6 O at 2.03 to 2.07 Å.", "These energies put the crystal 49 meV per atom above its competing phases of other formulas, so it is taken as level with them, which narrows the chemical potentials' range or fixes them.", "At a charge of 0 the defect can capture an electron from the conduction-band bottom, which frees 1.78 eV. The atoms then move, by 1.3 amu^½ Å in mass-weighted distance, and give 0.83 eV to phonons, so the emission peaks at 0.95 eV. Of that relaxation, 0.32 eV is the correction for the cell's size, mostly for the ions' polarisation beyond it. The motion and its forces are only those within the cell. By the forces that set off that motion, the phonons' mean energy is 76 meV, and so the Huang–Rhys factor is 11. That makes the band 0.59 eV wide at half its height in the cold, and 0.62 eV at 300 K. The two states' parabolas cross 0.27 eV up, which is the classical barrier to capture without light. Any error in HSE06's gap passes into these energies. Stiff modes rule the phonons' mean energy, so the Huang–Rhys factor is a lower bound. This isn't the light of a transition within Cr's own d or f shells, which wasn't calculated. In our tests in GaN, this method's emission peaks were 0.15 to 0.9 eV too low.", "At a charge of 0 at least one starting structure didn't settle, or rearranged the whole cell, and is left out. Where Cr has a partly filled d or f shell, its levels are less sure, since r²SCAN misplaces such a shell.", "With the Fermi level at the valence-band top, the formation energy is 7.60 eV at a charge of −2. By these runs that charge is never stable, and in a larger cell the defect may not keep it.", "O₂ is taken as no richer than at 1000 K and 1 bar, and all else is at 0 K. With the Fermi level less than 0.87 eV above the valence-band top, or less than 1.46 eV below the conduction-band bottom, its energy is below zero, so it would form until it had pushed the Fermi level back.", "The remaining notes are on the crystal's structure and ground state.", "Another structure of this formula, one from the Materials Project in space group Cmmm, lies 24 meV per atom below the crystal."]}, "run_times": {"this_property": ["Our DFT code, r²SCAN single point (12 atoms, 4×4×4 k-mesh): 8 s on 4 vCPUs (AMD EPYC).", "Our DFT code, HSE06 single point (12 atoms, 4×4×4 k-mesh): 14 s on 16 vCPUs (AMD EPYC).", "Our DFT code, r²SCAN single point with band energies (12 atoms, 5×5×5 k-mesh, bands at 4 k-points): 9 s on 4 vCPUs (AMD EPYC).", "Our DFT code, r²SCAN DFPT Γ-point phonons, permittivity and Born charges with their ground state (12 atoms, 5×5×5 k-mesh, further k-points of its own for the field's response): 26 s on 16 vCPUs (AMD EPYC).", "Our DFT code, r²SCAN DFPT Γ-point phonons with their ground state (12 atoms, 8×8×8 k-mesh): 53 s on 16 vCPUs (AMD EPYC).", "pydefect, finite-size charge corrections, 28 runs: 2 to 4 s each on 4 vCPUs, summing to 65 s.", "Its runs, timed or not, include those on the perfect crystal, and any on an element, but not those behind its hull of competing phases."]}}